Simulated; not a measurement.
{"formula": "La5NiRe3O16", "space_group": "P-1", "property": "magnetic ordering temperature, exchange couplings and magnons", "method": {"name": "r²SCAN+U (U = 2.4 eV on Ni) fit to collinear orders' energies, with a classical Monte Carlo", "program": "The DFT code and UppASD 6.0.2", "known_error": "On oxides and fluorides with a U it was mostly too low, and came within a quarter of the measured ordering temperature for 7 of 9 in our first test but only 1 of 11 in a second, where it gave 0.1 to 2 times the measured one, and it was far too high for a ferromagnetic iodide."}, "notes": ["The couplings are from the energies of collinear orders, with the relaxed crystal held. 18 runs were made, in cells of up to 50 atoms. The k-meshes have 32 to 60 points.", "The Curie–Weiss temperature is much rougher than an ordering temperature, and can have the wrong sign where couplings compete.", "A coupling's neighbours are the number of such pairs that an atom of its first site has, on average.", "With the same couplings, quantum spins S would have mean-field and Curie–Weiss temperatures (S + 1)/S times as large as these classical ones.", "With a U the couplings and magnons may still be too strong. Classical spins order too low, which can hide that in the temperature.", "An element's sites are numbered as they come in the structure.", "The values leave out spin–orbit coupling.", "The remaining notes are on the crystal's structure and ground state.", "The magnetic orders were compared without spin–orbit coupling, which is strong on Re, and can change which is lowest.", "r²SCAN+U can choose the wrong magnetic order, or give one to a crystal that really has none."], "caution": "Some of these results are doubtful; see the notes after them.", "structure": {"cell": {"a": 5.635, "b": 5.637, "c": 10.166, "alpha": 93.51, "beta": 93.25, "gamma": 90.83}, "sites": [["La", "1a", 0, 0, 0], ["La", "2i", 0.033, 0.5051, 0.7032], ["La", "2i", 0.4868, 0.9745, 0.3038], ["Ni", "1h", 0.5, 0.5, 0.5], ["Re", "1b", 0, 0, 0.5], ["Re", "2i", 0.444, 0.4436, 0.1048], ["O", "2i", 0.0696, 0.0725, 0.6851], ["O", "2i", 0.1846, 0.286, 0.4663], ["O", "2i", 0.2251, 0.2208, 0.1752], ["O", "2i", 0.2285, 0.6953, 0.134], ["O", "2i", 0.3012, 0.8073, 0.4987], ["O", "2i", 0.2973, 0.7641, 0.8654], ["O", "2i", 0.3104, 0.3046, 0.9348], ["O", "2i", 0.4571, 0.4559, 0.6986]], "relaxed_in": "r²SCAN+U (U = 2.4 eV on Ni)", "starting_structure": "a measured one from the Crystallography Open Database"}, "values": {"curie_temperature_K": 21, "mean_field_temperature_K": 62, "curie_weiss_temperature_K": -78, "model_keeps_the_order": true, "magnon_bandwidth_meV": 18, "mean_spins_with_what_they_induce_μB": {"Ni": 2.0, "Re1": 2.0}, "chief_couplings": [{"pair": "Ni–Re1", "distance_Å": 3.96, "neighbours": 2, "spins": "opposed", "J_meV": -5.96}, {"pair": "Ni–Re1", "distance_Å": 4.01, "neighbours": 2, "spins": "opposed", "J_meV": -3.14}, {"pair": "Ni–Ni", "distance_Å": 5.63, "neighbours": 2, "spins": "parallel", "J_meV": -0.19}, {"pair": "Ni–Ni", "distance_Å": 7.91, "neighbours": 2, "spins": "parallel", "J_meV": -1.19}, {"pair": "Re1–Re1", "distance_Å": 5.64, "neighbours": 2, "spins": "parallel", "J_meV": -0.7}]}, "measured": ["Measured: Curie-Weiss temperature -217 K (pillared perovskite)."], "ground_state": {"method": "r²SCAN+U", "program": "dft", "energy_above_hull_meV_per_atom": 16, "magnetic_order": "ferrimagnetic"}, "notes_on_the_results": {"notes": ["They are fitted to E = −Σ J e·e over pairs of unit vectors, so a positive J favours parallel spins. There are 8 couplings, out to 10.2 Å, which take in those of longer bonds. Of the couplings, 3 are too small to tell from none, and taken as none. The fit has no separate term for 3 bonds within that reach. The fit misses the energies by 0.08 meV per spin, where those energies span 18 meV per spin.", "All of one atom's couplings add up to: Ni +15.4, Re1 +16.8 meV. In such a sum each counts as positive where it favours this order. In the model, parallel spins lie 18 meV per spin above this order, with the structure held.", "In the model this order is stable against every small turn, so no spiral, canting or other order lies lower.", "In one direction its order has next to no stiffness, since its layers or chains are hardly coupled or since couplings cancel, and a lone layer or chain of such spins never quite orders. So the Monte Carlo's figure is only an estimate: the temperature at which the order spreads across the finite sample that was simulated, or across one of its layers. Whether and where the real crystal orders would depend on its anisotropy and on quantum fluctuations, which are left out.", "The magnons are from linear spin-wave theory without anisotropy, and long waves travel at 6.5 km/s in the fastest direction. The long waves' speed in the slowest direction couldn't be settled.", "The remaining notes are on the crystal's structure and ground state.", "The crystal has moments on Re, which has no U, and in our tests on such compounds the gap in r²SCAN+U was typically a third of HSE06's."]}, "run_times": {"this_property": ["r²SCAN+U single point, 18 runs (spin-polarised): from 33 s (25 atoms, 60 k-points) to 2.0 min (50 atoms, 36 k-points) on 16 vCPUs (AMD EPYC), summing to 22 min.", "UppASD, classical Heisenberg Monte Carlo temperature scan with the model's ground state and spin waves (2 spins and 7 couplings per cell, supercells of some thousands of spins): 54 s on 16 vCPUs (AMD EPYC).", "Together these used 6.2 vCPU-hours."]}}